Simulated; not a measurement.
{"material": "ZrO2 with Y on 12.5% of the cation sites and compensating vacancies on 3.12% of the O sites, with the dopants filling adjacent cation planes in turn, normal to the polar phase's a axis, stress-free", "wanted": "its permittivity, stiffness and piezoelectric constants", "series": ["ZrO2 with 4 Y on cation sites and 2 anion vacancies, in a cell of 32 formula units, stress-free: the dopants' arrangement changes", "ZrO2 with 4 X on cation sites and 2 anion vacancies, in a cell of 32 formula units, with the dopants filling adjacent cation planes in turn, normal to the polar phase's a axis, stress-free: the element X changes"], "method": "Plane-wave PAW DFT in our DFT code, at 0 K, in a neutral periodic cell of 32 formula units, Zr28Y4O62, with a smooth cutoff centred at 570 eV (510 in HSE06). Structures were searched with the learned potential PET-MAD, and relaxed on the forces of r²SCAN+rVV10. Vacancies and guest anions are on the lowest sites that a search of each stress-free phase found. The search for the tetragonal phase leans against forms in which Hf and Zr lose their eighth bond, so such a form can lie lower. The cell's edges are relaxed and its angles held, but for the monoclinic one. Values in r²SCAN, PBEsol, LDA and HSE06 are each relaxed again in that functional, on its own lattice. Gaps are between the last filled and the first empty level on four k-points that include Γ, after a search for lower electronic states. Optical permittivities and Born charges are by perturbation theory, on k-points that our DFT code refines. The ions' harmonic response, the stiffness and the Berry phases are by finite differences on the k-point (¼, ¼, ¼), and in HSE06 on those four points.", "definitions": "Permittivities are relative and at fixed strain, stiffnesses are at fixed field, and piezoelectric constants are the proper ones. All are those of one domain, with no part from moving walls, hopping defects or a change of phase. Axes 1, 2 and 3 are x, y and z, which lie along or near each cell's a, b and c. In the polar phase a is the long axis, and c points along the polarisation as counted from the fluorite structure. The tetragonal phase has a cell like the fluorite's, and its fourfold axis is that of its largest shift, which is usually a. d33f is along c, with the plane across it clamped. A mean is a third of the trace. The effective polar frequency is that at which one vibration with all the Born charges' strength would give the ions' part of the permittivity. The shifts are means along axis 3, for a field or a strain along it, and linearity is tested only there. Coordinations are Hoppe's effective ones.", "known_errors": ["Mean errors of r²SCAN+rVV10 against measurements at room temperature, with marks that were set beforehand: monoclinic and polar fluorites' static permittivity, 17% on 4 values (mark 25%); bulk yttria-stabilised zirconia's static permittivity, 21% on 4 values (mark 20%) and 44% on 1 change with doping, which misses; doped tetragonal and cubic films' static permittivity, 41% on 6 values (mark 25%), which misses; yttria-stabilised zirconia's optical permittivity, 9% on 1 value (mark 10%).", "For HfO2 and its alloys alone, the sizes were off by these amounts: static permittivity −31 to +145% (8 values).", "For ZrO2 and its alloys alone, the sizes were off by these amounts: static permittivity −11 to +27% (6 values); optical permittivity +9% (1 value).", "Laboratories differ by up to about half on these permittivities. Stiffnesses, piezoelectric constants, strained films and uncompensated vacancies weren't checked against measurements.", "Against denser k-meshes, in one or two doped cells, the semilocal permittivities, stiffnesses and e33 moved by 0.2% at most, and the shears' e by under 2%, but the one k-point splits tetragonal HfO2's two equal principal values by up to 6%.", "In 16 polar cells VASP, along our DFT code's patterns of shifts, differed on average by 2.9% in the ions' part of ε33, 3.7% in e33 and 0.6% in C33.", "In 3 doped hafnias, the standard deviation between two or three quasi-random arrangements was 0 to 2% in the monoclinic phase's mean static permittivity, 1 to 5% in the polar one's, 18 to 39% in the tetragonal one's and 7 to 43% in e33.", "In 5 doped zirconias, the standard deviation between two or three quasi-random arrangements was 0 to 1% in the monoclinic phase's mean static permittivity, 1 to 10% in the polar one's, 2 to 7% in the tetragonal one's and 3 to 32% in e33."], "doubts": ["Some of these results are doubtful; see the notes after them."], "phases": {"polar orthorhombic (Pca2₁)": {"mean_static_permittivity": {"r²SCAN+rVV10": 29.8, "r²SCAN": 31.6, "PBEsol": 30.1, "LDA": 27.0, "HSE06": 31.0}, "static_permittivity_11_22_33": {"r²SCAN+rVV10": [22.6, 31.9, 34.8], "r²SCAN": [23.2, 33.9, 37.7], "PBEsol": [23.6, 33.3, 33.4], "LDA": [22.0, 29.3, 29.7], "HSE06": [22.6, 33.4, 36.9]}, "mean_optical_permittivity": {"r²SCAN+rVV10": 4.88, "r²SCAN": 4.86, "PBEsol": 5.32, "LDA": 5.31, "HSE06": 4.53}, "e33_C_per_m2": {"r²SCAN+rVV10": -0.73, "r²SCAN": -0.65, "PBEsol": -0.69, "LDA": -0.68, "HSE06": -0.82}, "e31_C_per_m2": {"r²SCAN+rVV10": -0.06, "r²SCAN": -0.25, "PBEsol": -0.36, "LDA": -0.2, "HSE06": -0.4}, "e32_C_per_m2": {"r²SCAN+rVV10": -0.95, "r²SCAN": -1.01, "PBEsol": -0.93, "LDA": -0.78, "HSE06": -1.08}, "e15_C_per_m2": {"r²SCAN+rVV10": 0.16, "r²SCAN": 0.14, "PBEsol": 0.06, "LDA": 0.09, "HSE06": 0.09}, "e24_C_per_m2": {"r²SCAN+rVV10": 1.28, "r²SCAN": 1.38, "PBEsol": 1.07, "LDA": 0.93, "HSE06": 1.34}, "d33_pm_per_V": {"r²SCAN+rVV10": -1.7, "r²SCAN": -1.3, "PBEsol": -1.2, "LDA": -1.3, "HSE06": -1.7}, "d31_pm_per_V": {"r²SCAN+rVV10": 1.9, "r²SCAN": 1.3, "PBEsol": 0.2, "LDA": 0.6, "HSE06": 0.7}, "d32_pm_per_V": {"r²SCAN+rVV10": -2.3, "r²SCAN": -2.4, "PBEsol": -2.0, "LDA": -1.6, "HSE06": -2.3}, "d15_pm_per_V": {"r²SCAN+rVV10": 3.3, "r²SCAN": 3.5, "PBEsol": 1.1, "LDA": 1.4, "HSE06": 2.4}, "d24_pm_per_V": {"r²SCAN+rVV10": 21.0, "r²SCAN": 23.8, "PBEsol": 16.7, "LDA": 13.2, "HSE06": 21.9}, "d33f_pm_per_V": {"r²SCAN+rVV10": -1.95, "r²SCAN": -1.81, "PBEsol": -1.87, "LDA": -1.7, "HSE06": -2.26}, "C11_C22_C33_GPa": {"r²SCAN+rVV10": [331, 398, 384], "r²SCAN": [320, 392, 380], "PBEsol": [322, 384, 369], "LDA": [359, 412, 392], "HSE06": [321, 402, 389]}, "C23_C13_C12_GPa": {"r²SCAN+rVV10": [127, 106, 125], "r²SCAN": [124, 99, 118], "PBEsol": [124, 103, 121], "LDA": [136, 117, 138], "HSE06": [124, 96, 115]}, "C44_C55_C66_GPa": {"r²SCAN+rVV10": [63, 62, 88], "r²SCAN": [59, 56, 86], "PBEsol": [64, 59, 83], "LDA": [71, 68, 90], "HSE06": [62, 56, 87]}, "Hill_bulk_and_shear_moduli_GPa": {"r²SCAN+rVV10": [201, 88], "r²SCAN": [195, 85], "PBEsol": [195, 86], "LDA": [215, 93], "HSE06": [196, 87]}, "gap_eV": {"r²SCAN+rVV10": 4.23, "r²SCAN": 4.26, "PBEsol": 3.74, "LDA": 3.74, "HSE06": 5.41}, "lattice_constants_A": {"r²SCAN+rVV10": [5.258, 5.114, 5.119], "r²SCAN": [5.275, 5.125, 5.132], "PBEsol": [5.241, 5.103, 5.107], "LDA": [5.19, 5.068, 5.068], "HSE06": [5.258, 5.109, 5.117]}, "what_explains_them_in_r²SCAN+rVV10": {"volume_per_cation_site_A3": 34.41, "density_g_per_cm3": 5.884, "by_element": {"Y": {"coordination": 6.8, "bond_A": 2.286, "bader_charge_e": 2.25, "mean_born_charge_e": 4.0, "shift_against_O_pm_per_MV_per_cm": 1.24, "shift_against_O_pm_per_percent_of_strain": -0.65}, "Zr": {"coordination": 6.6, "bond_A": 2.143, "bader_charge_e": 2.68, "mean_born_charge_e": 5.32, "shift_against_O_pm_per_MV_per_cm": 1.28, "shift_against_O_pm_per_percent_of_strain": -0.61}, "O": {"coordination": 3.4, "bond_A": 2.156, "bader_charge_e": -1.36, "mean_born_charge_e": -2.66}}, "largest_shear_stress_that_the_held_shape_leaves_GPa": 0.8, "anions'_mean_polar_shift_A": 0.172, "vacancies'_and_guest_anions'_sites": [{"what": "anion vacancy", "bonded_sites": ["Y", "Zr", "Zr"], "nearest_dopant_A": 2.1, "nearest_vacancy_A": 2.7}, {"what": "anion vacancy", "bonded_sites": ["Y", "Zr", "Zr"], "nearest_dopant_A": 2.0, "nearest_vacancy_A": 2.7}], "effective_polar_frequency_per_cm": 264, "ions'_part_of_the_permittivity_33": {"linear": 29.9, "between fields of ±1 MV/cm": 29.6}, "with_the_ions_clamped": {"e33_C_per_m2": 0.44, "C33_GPa": 423}, "ions'_part_of_e33_C_per_m2": {"linear": -1.16, "between strains of ±0.5%": -1.17}}}, "tetragonal (P4₂/nmc)": {"mean_static_permittivity": {"r²SCAN+rVV10": 38.6, "r²SCAN": 41.9, "PBEsol": 41.0, "LDA": 30.6, "HSE06": 35.5}, "static_permittivity's_principal_values": {"r²SCAN+rVV10": [24.3, 37.3, 54.2], "r²SCAN": [24.3, 38.4, 63.1], "PBEsol": [26.1, 38.5, 58.3], "LDA": [28.8, 30.8, 32.2], "HSE06": [23.7, 33.9, 48.8]}, "mean_optical_permittivity": {"r²SCAN+rVV10": 4.92, "r²SCAN": 4.89, "PBEsol": 5.37, "LDA": 5.37, "HSE06": 4.57}, "Hill_bulk_and_shear_moduli_GPa": {"r²SCAN+rVV10": [194, 75]}, "gap_eV": {"r²SCAN+rVV10": 4.45, "r²SCAN": 4.42, "PBEsol": 3.93, "LDA": 3.94, "HSE06": 5.57}, "lattice_constants_A": {"r²SCAN+rVV10": [5.14, 5.112, 5.174], "r²SCAN": [5.151, 5.123, 5.196], "PBEsol": [5.126, 5.099, 5.156], "LDA": [5.088, 5.078, 5.076], "HSE06": [5.136, 5.107, 5.177]}, "share_of_Hf_and_Zr_with_eight_bonds_of_those_that_vacancies_allow": {"r²SCAN+rVV10": 0.71, "r²SCAN": 0.71, "PBEsol": 0.71, "LDA": 0.81, "HSE06": 0.62}, "what_explains_them_in_r²SCAN+rVV10": {"volume_per_cation_site_A3": 33.99, "density_g_per_cm3": 5.957, "by_element": {"Y": {"coordination": 7.3, "bond_A": 2.316, "bader_charge_e": 2.26, "mean_born_charge_e": 4.01, "shift_against_O_pm_per_MV_per_cm": 0.87}, "Zr": {"coordination": 6.7, "bond_A": 2.153, "bader_charge_e": 2.69, "mean_born_charge_e": 5.37, "shift_against_O_pm_per_MV_per_cm": 0.77}, "O": {"coordination": 3.5, "bond_A": 2.169, "bader_charge_e": -1.36, "mean_born_charge_e": -2.68}}, "largest_shear_stress_that_the_held_shape_leaves_GPa": 0.4, "anions'_mean_tetragonal_shift_along_a_b_c_A": [0.06, 0.04, 0.17], "vacancies'_and_guest_anions'_sites": [{"what": "anion vacancy", "bonded_sites": ["Y", "Zr", "Zr", "Zr"], "nearest_dopant_A": 2.4, "nearest_vacancy_A": 5.3}, {"what": "anion vacancy", "bonded_sites": ["Y", "Zr", "Zr", "Zr"], "nearest_dopant_A": 2.1, "nearest_vacancy_A": 5.3}], "effective_polar_frequency_per_cm": 229, "ions'_part_of_the_permittivity_33": {"linear": 19.6, "between fields of ±1 MV/cm": 19.6}}}, "monoclinic (P2₁/c)": {"mean_static_permittivity": {"r²SCAN+rVV10": 19.0, "r²SCAN": 19.5, "PBEsol": 19.9, "LDA": 18.7, "HSE06": 18.8}, "static_permittivity's_principal_values": {"r²SCAN+rVV10": [16.0, 19.9, 21.2], "r²SCAN": [16.4, 20.3, 21.7], "PBEsol": [16.7, 20.7, 22.2], "LDA": [15.8, 19.5, 20.9], "HSE06": [16.0, 19.4, 20.8]}, "mean_optical_permittivity": {"r²SCAN+rVV10": 4.7, "r²SCAN": 4.67, "PBEsol": 5.1, "LDA": 5.1, "HSE06": 4.36}, "Hill_bulk_and_shear_moduli_GPa": {"r²SCAN+rVV10": [181, 84]}, "gap_eV": {"r²SCAN+rVV10": 4.06, "r²SCAN": 4.14, "PBEsol": 3.65, "LDA": 3.59, "HSE06": 5.26}, "lattice_constants_A": {"r²SCAN+rVV10": [5.34, 5.185, 5.228], "r²SCAN": [5.365, 5.203, 5.232], "PBEsol": [5.333, 5.178, 5.216], "LDA": [5.282, 5.137, 5.182], "HSE06": [5.353, 5.196, 5.211]}, "what_explains_them_in_r²SCAN+rVV10": {"angles_deg": [90.0, 90.0, 98.8], "volume_per_cation_site_A3": 35.76, "density_g_per_cm3": 5.662, "by_element": {"Y": {"coordination": 6.3, "bond_A": 2.254, "bader_charge_e": 2.23, "mean_born_charge_e": 3.89, "shift_against_O_pm_per_MV_per_cm": 0.59}, "Zr": {"coordination": 6.5, "bond_A": 2.137, "bader_charge_e": 2.68, "mean_born_charge_e": 5.24, "shift_against_O_pm_per_MV_per_cm": 0.58}, "O": {"coordination": 3.4, "bond_A": 2.148, "bader_charge_e": -1.35, "mean_born_charge_e": -2.62}}, "largest_shear_stress_that_the_held_shape_leaves_GPa": 0.4, "vacancies'_and_guest_anions'_sites": [{"what": "anion vacancy", "bonded_sites": ["Zr", "Zr", "Zr"], "nearest_dopant_A": 4.3, "nearest_vacancy_A": 5.7}, {"what": "anion vacancy", "bonded_sites": ["Y", "Y", "Zr"], "nearest_dopant_A": 2.0, "nearest_vacancy_A": 5.7}], "effective_polar_frequency_per_cm": 342, "ions'_part_of_the_permittivity_33": {"linear": 15.1, "between fields of ±1 MV/cm": 15.1}}}}, "changes": {"from": "ZrO2 with Y on 12.5% of the cation sites and compensating vacancies on 3.12% of the O sites, stress-free", "the polar phase's mean static permittivity": {"r²SCAN+rVV10": 4.0, "r²SCAN": 5.5, "PBEsol": 3.3, "LDA": -1.2, "HSE06": 6.0, "methods_agree_on_the_sign": "no"}, "the polar phase's e33, in C/m²": {"r²SCAN+rVV10": 0.29, "r²SCAN": 0.19, "PBEsol": 0.28, "LDA": 0.28, "HSE06": -0.09, "methods_agree_on_the_sign": "no"}, "the polar phase's d33 with its plane clamped, in pm/V": {"r²SCAN+rVV10": 0.75, "r²SCAN": 0.41, "PBEsol": 0.79, "LDA": 0.76, "HSE06": -0.37, "methods_agree_on_the_sign": "no"}, "the tetragonal phase's mean static permittivity": {"r²SCAN+rVV10": 3.8, "r²SCAN": 6.5, "PBEsol": 2.2, "LDA": -1.6, "HSE06": 1.7, "methods_agree_on_the_sign": "no"}, "the monoclinic phase's mean static permittivity": {"r²SCAN+rVV10": -0.3, "r²SCAN": -0.3, "PBEsol": -0.3, "LDA": -0.3, "HSE06": -0.2, "methods_agree_on_the_sign": "too close to tell"}}, "r²SCAN+rVV10_structure_of_the_polar_phase": {"cell_A": [[10.515, 0.0, 0.0], [0.0, 10.229, 0.0], [0.0, 0.0, 10.238]], "fractional_positions": {"Y": "0.0049 0.9960 0.0038; 0.9932 0.9897 0.5043; 0.0114 0.7515 0.7465; 0.9985 0.2532 0.2587", "Zr": "0.0128 0.7590 0.2470; 0.9888 0.4929 0.0002; 0.9827 0.4953 0.4886; 0.0119 0.2662 0.7523; 0.7563 0.9848 0.7479; 0.7630 0.9940 0.2564; 0.7386 0.7672 0.0023; 0.7341 0.7594 0.5017; 0.7674 0.4902 0.7466; 0.7583 0.5044 0.2396; 0.7376 0.2609 0.0094; 0.7291 0.2608 0.4758; 0.4876 0.9915 0.0052; 0.4783 0.9908 0.5081; 0.5174 0.7527 0.7542; 0.5102 0.7623 0.2518; 0.4882 0.4945 0.9991; 0.4897 0.4947 0.4997; 0.5243 0.2535 0.7530; 0.5008 0.2511 0.2408; 0.2653 0.9817 0.7607; 0.2491 0.0018 0.2533; 0.2375 0.7527 0.9992; 0.2375 0.7527 0.4976; 0.2693 0.4830 0.7500; 0.2604 0.4961 0.2474; 0.2355 0.2584 0.0081; 0.2593 0.2554 0.4879", "O": "0.8611 0.8793 0.8770; 0.8659 0.8591 0.6202; 0.8632 0.8623 0.3708; 0.8818 0.8605 0.1275; 0.9316 0.5710 0.8244; 0.8205 0.5956 0.5765; 0.9290 0.5977 0.3211; 0.8208 0.6018 0.0706; 0.8712 0.3374 0.8720; 0.8939 0.3553 0.6135; 0.8485 0.3794 0.3693; 0.8799 0.3714 0.1186; 0.9243 0.0965 0.7000; 0.8709 0.1251 0.3977; 0.8426 0.1168 0.1103; 0.6138 0.8893 0.8771; 0.6285 0.8883 0.6277; 0.6083 0.8954 0.3792; 0.6361 0.8986 0.1279; 0.6882 0.6581 0.8236; 0.5710 0.6551 0.5774; 0.6782 0.6616 0.3253; 0.5714 0.6606 0.0757; 0.6214 0.3899 0.8731; 0.6428 0.3874 0.6196; 0.6058 0.3856 0.3699; 0.6300 0.3949 0.1232; 0.6910 0.1495 0.8389; 0.5995 0.1376 0.5899; 0.6502 0.1492 0.3225; 0.5803 0.1555 0.0750; 0.3723 0.8512 0.8782; 0.3868 0.8534 0.6277; 0.3610 0.8696 0.3768; 0.3851 0.8634 0.1275; 0.4378 0.5837 0.8213; 0.3195 0.5837 0.5746; 0.4294 0.6016 0.3295; 0.3255 0.5937 0.0757; 0.3690 0.3487 0.8712; 0.4028 0.3517 0.6187; 0.3640 0.3676 0.3658; 0.3837 0.3630 0.1180; 0.4283 0.0933 0.8362; 0.3194 0.0983 0.6002; 0.3990 0.1199 0.3600; 0.3465 0.1093 0.1038; 0.1280 0.8815 0.8760; 0.1464 0.8885 0.6243; 0.1141 0.8798 0.3699; 0.1430 0.8824 0.1282; 0.1895 0.6407 0.8299; 0.0766 0.6465 0.5654; 0.1819 0.6556 0.3210; 0.0704 0.6551 0.0736; 0.1220 0.3876 0.8801; 0.1483 0.3486 0.6314; 0.1202 0.3923 0.3819; 0.1348 0.3913 0.1246; 0.1506 0.1370 0.8520; 0.1439 0.1285 0.3878; 0.1134 0.1361 0.1241"}}, "notes_on_the_results": {"doubts": ["In every method the polar cell lies 34 to 37% of the way from the pure phase to the tetragonal phase, so its piezoelectric constants can be far from an undistorted one's.", "In r²SCAN+rVV10, r²SCAN, PBEsol and HSE06 the tetragonal cell has distorted with the cell's own period, and only 62 to 71% of the Hf and Zr that could have eight bonds keep them. That can halve its permittivity."]}, "run_times": ["one phase's search with PET-MAD, and its r²SCAN+rVV10 relaxations in our DFT code, 6 runs (94 atoms): 872 to 4,250 s each on 8 vCPUs (AMD EPYC).", "r²SCAN+rVV10 relaxations and responses to fields and strains, for 3 phases, in our DFT code (94 atoms): 4,490 s on 16 vCPUs (AMD EPYC).", "the phases relaxed again in r²SCAN, in our DFT code, with steps from PET-MAD (94 atoms): 175 s on 8 vCPUs (AMD EPYC).", "r²SCAN relaxations and responses to fields and strains, for 3 phases, in our DFT code (94 atoms): 2,256 s on 16 vCPUs (Intel Xeon).", "the phases relaxed again in PBEsol, in our DFT code, with steps from PET-MAD (94 atoms): 170 s on 8 vCPUs (AMD EPYC).", "PBEsol relaxations and responses to fields and strains, for 3 phases, in our DFT code (94 atoms): 1,075 s on 16 vCPUs (AMD EPYC).", "the phases relaxed again in LDA, in our DFT code, with steps from PET-MAD (94 atoms): 244 s on 8 vCPUs (AMD EPYC).", "LDA relaxations and responses to fields and strains, for 3 phases, in our DFT code (94 atoms): 1,006 s on 16 vCPUs (AMD EPYC).", "HSE06 relaxations and responses to fields and strains, for 3 phases, in our DFT code (94 atoms): 318 s on one H200."]}